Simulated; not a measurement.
{"material": "amorphous HfTiO₄ on InAlAs₂", "family": "amorphous insulators on silicon, germanium and other cubic channels", "design": {"channel": "InAlAs2", "host": "Ti", "guest": "Hf", "share": 0.5, "nitrogen": 0}, "what": "one periodic stack of amorphous HfTiO₄ and InAlAs₂(001), with two interfaces", "formula": "Al24Hf23In24Ti23As40O104", "method": "A stack is periodic, with two abrupt interfaces on InAlAs₂(001), and has no native oxide, interlayer, hydrogen or fixed charge. Both of the channel's faces end in Al and In. The insulator has just enough extra anions to take the electrons of the faces' cut bonds. The channel is an unstrained, ordered cell of eight atoms, and not a random alloy. The insulator was melted and quenched between the faces by the learned potential PET-MAD, with every mass set to 25 u, under restraints that keep the channel whole, its back bonds free of anions, the anions apart and the film unpolarised. Then r²SCAN relaxed it for up to about eight steps at one k-point, with the channel's inner planes held, and lined up the two sides by the potentials at their atoms. The insulator's edges are medians over 6 cells of the glass alone, which PET-MAD quenched and r²SCAN relaxed. They are from PBE0 with 1/ε∞ of exact exchange, in one snapshot of PET-MAD's zero-point and 300 K vibrations. The channel's edges are HSE06's at r²SCAN's lattice, with the valence edge raised as spin–orbit coupling raises r²SCAN's. The code is our DFT code, but for the channel's lattice and spin–orbit shift and the glass's ε∞, which are VASP's.", "check_against_measurements": {"summary": "This method failed its check, against internal photoemission from one group on 12 channels and photoemission from seven groups on silicon. Between channels, a change in the insulator's conduction edge over the channel's valence edge was 0.68 eV off (root mean square), where 0.5 was allowed and predicting no change gives 0.70. A change of insulator was 0.69 eV off for electrons, against 0.64, and 0.87 for holes, against 0.92. Without silica, both were about twice as far off as predicting no change. Against internal photoemission, the conduction edges of insulators other than silica lay 0.5 eV too low on silicon, on average, and 0.5 eV too high on germanium. Barriers for holes were 0.7 eV too high on average, and Al₂O₃'s and HfO₂'s on silicon 0.9 to 2.3 eV too high. Nine of the alloy channels weren't compared, SiGe among them. The channel's gap, which the barrier for electrons subtracts, is unchecked, as are the density, the permittivity and the bonds.", "properties": {}}, "caveats": ["The potential feels no long-range field, and it sets where the ions near the interface end up, and so the interface's dipole. Melting eight pairs again in r²SCAN moved their mean barriers by up to 0.7 eV, and the standard errors leave that out.", "A stack has a gap if r²SCAN gives it over 0.3 eV at its one k-point. The others are averaged in, and the mean is unsound if they are the majority.", "By our own rule, a cell is partly crystallised if its cations' strongest Bragg peak is over half a perfect crystal's. Glassy ones have 0.15 to 0.4 of it, and some lie between.", "The hybrid's gaps of these glasses can miss those of real films by about 2 eV either way. Silica's is 9.9 eV against a measured 8.9 (Afanas'ev and Stesmans, 2000)."], "this_stack": {"electron_barrier_ev": 1.089, "hole_barrier_ev": 2.677, "r2scan_gap_at_one_k_point_ev": 1.537}, "mean_of_all_stacks": {"electron_barrier_ev": 0.776, "hole_barrier_ev": 2.992, "percent_with_a_gap": 100.0}, "partly_crystallised": false, "strongest_bragg_peak_of_the_cations": 0.225, "mean_atom_of_the_channel_faces": {"bonds_to_insulator_anions": 2.125, "bonds_to_insulator_cations": 0.25, "bonds_along_the_face": 0.0, "share_with_under_four_bonds": 0.0}, "largest_force_left_ev_angstrom": 0.094, "quench_ps": 13.8, "structure_from_learned_potential": {"lattice_angstrom": [[11.771, 0.0, 0.0], [0.0, 11.771, 0.0], [0.0, 0.0, 31.005]], "sites_fractional": [["Al", 0.0236, 0.0285, 0.4906], ["In", 0.237, 0.2189, 0.4695], ["Al", 0.9534, 0.4882, 0.4871], ["In", 0.2751, 0.766, 0.474], ["Al", 0.4809, 0.9718, 0.4765], ["In", 0.7576, 0.2477, 0.4681], ["Al", 0.5042, 0.5275, 0.4816], ["In", 0.7312, 0.7153, 0.4705], ["As", 0.1012, 0.3749, 0.4362], ["As", 0.3961, 0.1191, 0.426], ["As", 0.1074, 0.8786, 0.4356], ["As", 0.3813, 0.6196, 0.4231], ["As", 0.6071, 0.373, 0.4266], ["As", 0.8982, 0.1151, 0.4308], ["As", 0.6084, 0.8615, 0.4267], ["As", 0.8929, 0.62, 0.428], ["Al", 1.0, 0.251, 0.3816], ["In", 0.2461, 0.994, 0.3826], ["Al", 0.0035, 0.7558, 0.3825], ["In", 0.2392, 0.4916, 0.3816], ["Al", 0.5, 0.2497, 0.3789], ["In", 0.7487, 0.9947, 0.382], ["Al", 0.4948, 0.7443, 0.3775], ["In", 0.748, 0.4957, 0.3806], ["As", 0.1142, 0.125, 0.3322], ["As", 0.3858, 0.375, 0.3322], ["As", 0.1142, 0.625, 0.3322], ["As", 0.3858, 0.875, 0.3322], ["As", 0.6142, 0.125, 0.3322], ["As", 0.8858, 0.375, 0.3322], ["As", 0.6142, 0.625, 0.3322], ["As", 0.8858, 0.875, 0.3322], ["Al", 0.0, 0.0, 0.2847], ["In", 0.25, 0.25, 0.2847], ["Al", 0.0, 0.5, 0.2847], ["In", 0.25, 0.75, 0.2847], ["Al", 0.5, 0.0, 0.2847], ["In", 0.75, 0.25, 0.2847], ["Al", 0.5, 0.5, 0.2847], ["In", 0.75, 0.75, 0.2847], ["As", 0.1142, 0.375, 0.2373], ["As", 0.3858, 0.125, 0.2373], ["As", 0.1142, 0.875, 0.2373], ["As", 0.3858, 0.625, 0.2373], ["As", 0.6142, 0.375, 0.2373], ["As", 0.8858, 0.125, 0.2373], ["As", 0.6142, 0.875, 0.2373], ["As", 0.8858, 0.625, 0.2373], ["Al", 0.0, 0.25, 0.1898], ["In", 0.25, 0.0, 0.1898], ["Al", 0.0, 0.75, 0.1898], ["In", 0.25, 0.5, 0.1898], ["Al", 0.5, 0.25, 0.1898], ["In", 0.75, 0.0, 0.1898], ["Al", 0.5, 0.75, 0.1898], ["In", 0.75, 0.5, 0.1898], ["As", 0.1142, 0.125, 0.1424], ["As", 0.3858, 0.375, 0.1424], ["As", 0.1142, 0.625, 0.1424], ["As", 0.3858, 0.875, 0.1424], ["As", 0.6142, 0.125, 0.1424], ["As", 0.8858, 0.375, 0.1424], ["As", 0.6142, 0.625, 0.1424], ["As", 0.8858, 0.875, 0.1424], ["Al", 0.0047, 0.9972, 0.0961], ["In", 0.246, 0.257, 0.0917], ["Al", 0.0032, 0.4926, 0.0949], ["In", 0.2548, 0.7418, 0.0953], ["Al", 0.4986, 0.0093, 0.097], ["In", 0.7583, 0.244, 0.0919], ["Al", 0.4947, 0.4992, 0.0944], ["In", 0.7469, 0.7533, 0.0995], ["As", 0.1061, 0.3742, 0.0397], ["As", 0.4013, 0.1419, 0.047], ["As", 0.1135, 0.8642, 0.0491], ["As", 0.3743, 0.6117, 0.0445], ["As", 0.6182, 0.3832, 0.0475], ["As", 0.9138, 0.1281, 0.0467], ["As", 0.618, 0.8858, 0.0547], ["As", 0.8883, 0.6302, 0.0557], ["Al", 0.0032, 0.2665, 0.9777], ["In", 0.2752, 0.9844, 0.0175], ["Al", 0.991, 0.7387, 0.0011], ["In", 0.2006, 0.5316, 0.99], ["Al", 0.5139, 0.2698, 0.9932], ["In", 0.7975, 0.9637, 0.0163], ["Al", 0.4997, 0.7569, 0.0127], ["In", 0.7264, 0.5493, 0.01], ["O", 0.7041, 0.8801, 0.692], ["O", 0.6985, 0.2975, 0.7449], ["Ti", 0.7519, 0.46, 0.8376], ["Ti", 0.1301, 0.7644, 0.7522], ["O", 0.8737, 0.7335, 0.6167], ["O", 0.6031, 0.0784, 0.7443], ["O", 0.8697, 0.4282, 0.8797], ["O", 0.2141, 0.0013, 0.7463], ["Hf", 0.994, 0.5105, 0.8041], ["O", 0.3889, 0.3568, 0.6588], ["O", 0.7804, 0.5768, 0.9452], ["O", 0.2549, 0.3277, 0.5923], ["O", 0.2567, 0.7398, 0.543], ["Ti", 0.7402, 0.4933, 0.6424], ["O", 0.0831, 0.1907, 0.9376], ["O", 0.0667, 0.5588, 0.8684], ["O", 0.6654, 0.5673, 0.8673], ["O", 0.3773, 0.5571, 0.6732], ["O", 0.9694, 0.2869, 0.6717], ["O", 0.6725, 0.3535, 0.6515], ["O", 0.9292, 0.9823, 0.5289], ["Ti", 0.3898, 0.6663, 0.5642], ["Hf", 0.8361, 0.8627, 0.9158], ["Ti", 0.7357, 0.1453, 0.9344], ["O", 0.0648, 0.8524, 0.7108], ["O", 0.048, 0.6734, 0.7888], ["O", 0.3022, 0.9518, 0.8756], ["O", 0.9092, 0.9463, 0.6358], ["O", 0.0307, 0.7883, 0.5633], ["Ti", 0.8045, 0.8426, 0.7428], ["Ti", 0.0432, 0.0166, 0.744], ["Hf", 0.6965, 0.6979, 0.8178], ["O", 0.1486, 0.7867, 0.8566], ["O", 0.4859, 0.5797, 0.9273], ["Hf", 0.1839, 0.8213, 0.5936], ["O", 0.6035, 0.5097, 0.7155], ["O", 0.8799, 0.7421, 0.7102], ["O", 0.2622, 0.7187, 0.9265], ["Ti", 0.2386, 0.0212, 0.6844], ["Ti", 0.9552, 0.8071, 0.6632], ["Ti", 0.6812, 0.1845, 0.8408], ["O", 0.9361, 0.7253, 0.9034], ["O", 0.0756, 0.0701, 0.6857], ["Ti", 0.1383, 0.2369, 0.8119], ["O", 0.235, 0.2707, 0.8699], ["O", 0.5074, 0.7686, 0.5736], ["O", 0.4937, 0.8826, 0.9054], ["Ti", 0.6841, 0.4257, 0.5249], ["O", 0.3901, 0.1431, 0.8927], ["O", 0.71, 0.9265, 0.5952], ["Ti", 0.3995, 0.3415, 0.5587], ["Ti", 0.6167, 0.863, 0.5543], ["O", 0.8665, 0.6176, 0.8325], ["Ti", 0.9581, 0.1503, 0.6467], ["O", 0.6655, 0.3389, 0.8433], ["O", 0.7046, 0.4419, 0.581], ["Ti", 0.7339, 0.4444, 0.7427], ["O", 0.3789, 0.5041, 0.5802], ["O", 0.8657, 0.223, 0.9568], ["O", 0.4931, 0.2604, 0.5938], ["O", 0.8098, 0.152, 0.6136], ["Hf", 0.9988, 0.4481, 0.6757], ["O", 0.1046, 0.5165, 0.6266], ["O", 0.2924, 0.6878, 0.6184], ["Hf", 0.3404, 0.8617, 0.9302], ["O", 0.7667, 0.999, 0.95], ["O", 0.8264, 0.8149, 0.8032], ["O", 0.8916, 0.8344, 0.9802], ["O", 0.9955, 0.5536, 0.534], ["O", 0.0688, 0.8946, 0.7922], ["O", 0.0588, 0.1572, 0.7719], ["O", 0.1392, 0.4027, 0.7928], ["O", 0.3895, 0.0647, 0.7027], ["O", 0.3606, 0.9062, 0.4907], ["Hf", 0.6034, 0.7218, 0.6959], ["O", 0.8041, 0.2054, 0.8826], ["Hf", 0.9946, 0.621, 0.5919], ["O", 0.5725, 0.9783, 0.5213], ["O", 0.4523, 0.691, 0.7335], ["O", 0.9911, 0.3962, 0.9447], ["O", 0.518, 0.1707, 0.8232], ["O", 0.4658, 0.2651, 0.723], ["Hf", 0.4763, 0.0145, 0.8648], ["O", 0.3059, 0.6136, 0.8386], ["O", 0.429, 0.6276, 0.5119], ["O", 0.0784, 0.7368, 0.6395], ["Hf", 0.8766, 0.872, 0.5706], ["O", 0.5955, 0.1227, 0.6425], ["O", 0.6704, 0.7521, 0.756], ["O", 0.0471, 0.6247, 0.9706], ["O", 0.6348, 0.0803, 0.8844], ["O", 0.351, 0.497, 0.7611], ["O", 0.6701, 0.6255, 0.6487], ["O", 0.4849, 0.7987, 0.6645], ["O", 0.2777, 0.7881, 0.7814], ["Hf", 0.438, 0.1944, 0.659], ["O", 0.8145, 0.1163, 0.6931], ["O", 0.2063, 0.6504, 0.722], ["O", 0.7508, 0.7935, 0.5325], ["Hf", 0.2093, 0.1181, 0.9019], ["Ti", 0.2041, 0.6471, 0.8778], ["Hf", 0.7285, 0.0149, 0.6515], ["Ti", 0.3943, 0.6692, 0.7896], ["O", 0.4345, 0.3915, 0.8673], ["O", 0.8898, 0.9751, 0.7452], ["Ti", 0.3799, 0.2601, 0.848], ["O", 0.8291, 0.4791, 0.6982], ["O", 0.2468, 0.0012, 0.9516], ["O", 0.2018, 0.9818, 0.5807], ["O", 0.7049, 0.782, 0.886], ["O", 0.3256, 0.2249, 0.5296], ["Ti", 0.9348, 0.2889, 0.8972], ["O", 0.9283, 0.9244, 0.8719], ["Hf", 0.2017, 0.1496, 0.5749], ["O", 0.2547, 0.8815, 0.6616], ["O", 0.6858, 0.5402, 0.7892], ["O", 0.2522, 0.5027, 0.9265], ["O", 0.1264, 0.1225, 0.5112], ["O", 0.0283, 0.509, 0.737], ["Ti", 0.7371, 0.1476, 0.7436], ["Hf", 0.441, 0.1226, 0.7616], ["O", 0.6153, 0.69, 0.9866], ["O", 0.1853, 0.4128, 0.6932], ["O", 0.4033, 0.9885, 0.8047], ["O", 0.6884, 0.2624, 0.5332], ["O", 0.6476, 0.5669, 0.4959], ["O", 0.2867, 0.1294, 0.6378], ["Hf", 0.3402, 0.7273, 0.6796], ["Hf", 0.4518, 0.4396, 0.7124], ["O", 0.5152, 0.7109, 0.8188], ["O", 0.5056, 0.4077, 0.5186], ["Hf", 0.6735, 0.2522, 0.6004], ["O", 0.6206, 0.1961, 0.9667], ["Hf", 0.6359, 0.6527, 0.9209], ["O", 0.7728, 0.1298, 0.8009], ["Hf", 0.2728, 0.4692, 0.6302], ["Ti", 0.3989, 0.456, 0.9196], ["Ti", 0.1931, 0.4875, 0.7423], ["O", 0.8938, 0.5057, 0.6244], ["Hf", 0.9758, 0.7803, 0.839], ["O", 0.0516, 0.1701, 0.6029], ["Hf", 0.2308, 0.9335, 0.8155], ["O", 0.397, 0.8516, 0.9926], ["O", 0.0201, 0.2732, 0.8503], ["O", 0.8558, 0.4192, 0.7897], ["Hf", 0.9465, 0.5544, 0.9181], ["O", 0.4252, 0.3555, 0.9634], ["O", 0.1558, 0.0811, 0.8423], ["O", 0.8295, 0.4085, 0.4973], ["O", 0.3112, 0.2217, 0.7941]]}, "structure_after_r2scan": {"lattice_angstrom": [[11.771, 0.0, 0.0], [0.0, 11.771, 0.0], [0.0, 0.0, 31.005]], "sites_fractional": [["Al", 0.0185, 0.027, 0.4884], ["In", 0.2321, 0.2173, 0.4675], ["Al", 0.9553, 0.4916, 0.4847], ["In", 0.2681, 0.7632, 0.4708], ["Al", 0.479, 0.968, 0.4739], ["In", 0.7553, 0.2618, 0.4694], ["Al", 0.4944, 0.5167, 0.4787], ["In", 0.7259, 0.7152, 0.4657], ["As", 0.1008, 0.3758, 0.435], ["As", 0.3939, 0.1204, 0.4256], ["As", 0.1017, 0.8783, 0.434], ["As", 0.3835, 0.6242, 0.4209], ["As", 0.6011, 0.372, 0.4255], ["As", 0.8935, 0.1241, 0.4317], ["As", 0.6092, 0.8656, 0.424], ["As", 0.8923, 0.6216, 0.4263], ["Al", 0.9996, 0.252, 0.3811], ["In", 0.2457, 0.9928, 0.3828], ["Al", 0.0019, 0.7554, 0.3811], ["In", 0.2411, 0.4931, 0.3813], ["Al", 0.4976, 0.2477, 0.3778], ["In", 0.7516, 0.9995, 0.3819], ["Al", 0.4962, 0.7471, 0.376], ["In", 0.7464, 0.4951, 0.3805], ["As", 0.1142, 0.125, 0.3322], ["As", 0.3858, 0.375, 0.3322], ["As", 0.1142, 0.625, 0.3322], ["As", 0.3858, 0.875, 0.3322], ["As", 0.6142, 0.125, 0.3322], ["As", 0.8858, 0.375, 0.3322], ["As", 0.6142, 0.625, 0.3322], ["As", 0.8858, 0.875, 0.3322], ["Al", 0.0, 0.0, 0.2847], ["In", 0.25, 0.25, 0.2847], ["Al", 0.0, 0.5, 0.2847], ["In", 0.25, 0.75, 0.2847], ["Al", 0.5, 0.0, 0.2847], ["In", 0.75, 0.25, 0.2847], ["Al", 0.5, 0.5, 0.2847], ["In", 0.75, 0.75, 0.2847], ["As", 0.1142, 0.375, 0.2373], ["As", 0.3858, 0.125, 0.2373], ["As", 0.1142, 0.875, 0.2373], ["As", 0.3858, 0.625, 0.2373], ["As", 0.6142, 0.375, 0.2373], ["As", 0.8858, 0.125, 0.2373], ["As", 0.6142, 0.875, 0.2373], ["As", 0.8858, 0.625, 0.2373], ["Al", 0.0, 0.25, 0.1898], ["In", 0.25, 0.0, 0.1898], ["Al", 0.0, 0.75, 0.1898], ["In", 0.25, 0.5, 0.1898], ["Al", 0.5, 0.25, 0.1898], ["In", 0.75, 0.0, 0.1898], ["Al", 0.5, 0.75, 0.1898], ["In", 0.75, 0.5, 0.1898], ["As", 0.1142, 0.125, 0.1424], ["As", 0.3858, 0.375, 0.1424], ["As", 0.1142, 0.625, 0.1424], ["As", 0.3858, 0.875, 0.1424], ["As", 0.6142, 0.125, 0.1424], ["As", 0.8858, 0.375, 0.1424], ["As", 0.6142, 0.625, 0.1424], ["As", 0.8858, 0.875, 0.1424], ["Al", 0.0031, 0.9996, 0.0944], ["In", 0.2447, 0.2581, 0.0911], ["Al", 0.0036, 0.4924, 0.0938], ["In", 0.2542, 0.7422, 0.095], ["Al", 0.5002, 0.0077, 0.0963], ["In", 0.7573, 0.245, 0.0921], ["Al", 0.4947, 0.4988, 0.0941], ["In", 0.7482, 0.7527, 0.0994], ["As", 0.1022, 0.3716, 0.0376], ["As", 0.4011, 0.1418, 0.0462], ["As", 0.1119, 0.8634, 0.0473], ["As", 0.3747, 0.6113, 0.0436], ["As", 0.6165, 0.3813, 0.0463], ["As", 0.9096, 0.132, 0.0433], ["As", 0.6205, 0.8837, 0.0532], ["As", 0.888, 0.6303, 0.0537], ["Al", 0.0021, 0.2503, 0.9728], ["In", 0.2762, 0.9827, 0.0164], ["Al", 0.99, 0.7382, 0.9987], ["In", 0.2031, 0.5297, 0.9892], ["Al", 0.5117, 0.2673, 0.9923], ["In", 0.794, 0.9657, 0.012], ["Al", 0.5035, 0.7539, 0.0117], ["In", 0.7256, 0.5472, 0.0088], ["O", 0.6976, 0.8833, 0.6906], ["O", 0.7314, 0.2716, 0.7343], ["Ti", 0.7443, 0.4559, 0.831], ["Ti", 0.1266, 0.7599, 0.7497], ["O", 0.8689, 0.7211, 0.613], ["O", 0.6075, 0.0711, 0.7455], ["O", 0.8743, 0.4371, 0.8712], ["O", 0.2044, 0.9875, 0.7439], ["Hf", 0.9868, 0.5078, 0.8043], ["O", 0.3846, 0.3416, 0.6576], ["O", 0.7774, 0.5633, 0.9421], ["O", 0.2498, 0.3127, 0.5914], ["O", 0.2539, 0.7385, 0.5397], ["Ti", 0.7383, 0.5032, 0.6366], ["O", 0.1065, 0.1787, 0.9436], ["O", 0.0639, 0.5603, 0.8672], ["O", 0.6613, 0.5589, 0.863], ["O", 0.3711, 0.5455, 0.6712], ["O", 0.9696, 0.2794, 0.6671], ["O", 0.6782, 0.3599, 0.6355], ["O", 0.9262, 0.9742, 0.5262], ["Ti", 0.3795, 0.6516, 0.5603], ["Hf", 0.8305, 0.8582, 0.9137], ["Ti", 0.7206, 0.1404, 0.9288], ["O", 0.0459, 0.8442, 0.7104], ["O", 0.0497, 0.6677, 0.7868], ["O", 0.3009, 0.9452, 0.8746], ["O", 0.906, 0.9331, 0.632], ["O", 0.0284, 0.7807, 0.5613], ["Ti", 0.8001, 0.8416, 0.7426], ["Ti", 0.0369, 0.0109, 0.7442], ["Hf", 0.6946, 0.6951, 0.8154], ["O", 0.1465, 0.7837, 0.8546], ["O", 0.482, 0.576, 0.922], ["Hf", 0.1809, 0.8157, 0.5912], ["O", 0.5943, 0.4634, 0.7171], ["O", 0.861, 0.7371, 0.7067], ["O", 0.2595, 0.717, 0.9256], ["Ti", 0.2318, 0.0114, 0.6833], ["Ti", 0.9465, 0.7958, 0.6606], ["Ti", 0.6684, 0.1946, 0.8359], ["O", 0.9288, 0.7186, 0.9011], ["O", 0.0693, 0.0608, 0.6846], ["Ti", 0.1282, 0.2279, 0.8135], ["O", 0.2244, 0.2648, 0.8676], ["O", 0.5057, 0.7454, 0.5631], ["O", 0.4954, 0.8809, 0.9025], ["Ti", 0.6837, 0.4494, 0.526], ["O", 0.3854, 0.1412, 0.8905], ["O", 0.7046, 0.9122, 0.593], ["Ti", 0.3985, 0.3344, 0.5574], ["Ti", 0.6139, 0.8504, 0.5511], ["O", 0.8651, 0.6191, 0.8281], ["Ti", 0.9535, 0.1394, 0.6455], ["O", 0.6507, 0.343, 0.8166], ["O", 0.7103, 0.5163, 0.5746], ["Ti", 0.7343, 0.4245, 0.7395], ["O", 0.3723, 0.4904, 0.581], ["O", 0.8749, 0.197, 0.9439], ["O", 0.4874, 0.2447, 0.5917], ["O", 0.8059, 0.1372, 0.609], ["Hf", 0.9924, 0.4403, 0.6748], ["O", 0.1024, 0.5052, 0.6264], ["O", 0.2901, 0.6832, 0.6145], ["Hf", 0.3454, 0.856, 0.9299], ["O", 0.7544, 0.9933, 0.9456], ["O", 0.8276, 0.8094, 0.8004], ["O", 0.8911, 0.8339, 0.977], ["O", 0.0038, 0.548, 0.5322], ["O", 0.063, 0.8909, 0.7908], ["O", 0.054, 0.1499, 0.7702], ["O", 0.1289, 0.3941, 0.7929], ["O", 0.3836, 0.053, 0.7025], ["O", 0.3553, 0.9047, 0.4838], ["Hf", 0.5952, 0.7373, 0.6958], ["O", 0.7559, 0.2519, 0.8832], ["Hf", 0.9961, 0.6119, 0.5905], ["O", 0.5672, 0.9683, 0.5199], ["O", 0.449, 0.6861, 0.7301], ["O", 0.9792, 0.3825, 0.9403], ["O", 0.5087, 0.1666, 0.8214], ["O", 0.4623, 0.2519, 0.7215], ["Hf", 0.4712, 0.0113, 0.8627], ["O", 0.3021, 0.6108, 0.8376], ["O", 0.392, 0.5905, 0.5088], ["O", 0.0732, 0.7275, 0.6378], ["Hf", 0.8745, 0.863, 0.5677], ["O", 0.5908, 0.1104, 0.6413], ["O", 0.6595, 0.7701, 0.757], ["O", 0.0448, 0.6215, 0.9681], ["O", 0.6303, 0.0813, 0.8808], ["O", 0.3417, 0.4966, 0.7608], ["O", 0.6591, 0.6218, 0.6568], ["O", 0.4754, 0.7974, 0.66], ["O", 0.2745, 0.7821, 0.7794], ["Hf", 0.4322, 0.1795, 0.6579], ["O", 0.8202, 0.1014, 0.6876], ["O", 0.2, 0.6469, 0.7189], ["O", 0.749, 0.7892, 0.528], ["Hf", 0.211, 0.1089, 0.9019], ["Ti", 0.203, 0.6425, 0.8778], ["Hf", 0.7262, 0.0061, 0.6476], ["Ti", 0.3887, 0.6613, 0.7874], ["O", 0.4276, 0.3876, 0.8638], ["O", 0.8747, 0.9831, 0.7475], ["Ti", 0.3691, 0.2564, 0.8454], ["O", 0.8217, 0.4699, 0.6945], ["O", 0.254, 0.9931, 0.9503], ["O", 0.2052, 0.9736, 0.5768], ["O", 0.7019, 0.7732, 0.8829], ["O", 0.3234, 0.2247, 0.5262], ["Ti", 0.9118, 0.2927, 0.8934], ["O", 0.9221, 0.9186, 0.8694], ["Hf", 0.1974, 0.1417, 0.5729], ["O", 0.2447, 0.8714, 0.6606], ["O", 0.6955, 0.5469, 0.7827], ["O", 0.2486, 0.4996, 0.9241], ["O", 0.1231, 0.1196, 0.509], ["O", 0.0224, 0.5048, 0.7356], ["Ti", 0.7515, 0.1225, 0.7434], ["Hf", 0.4419, 0.1139, 0.7604], ["O", 0.6142, 0.6848, 0.9829], ["O", 0.1828, 0.4032, 0.6946], ["O", 0.3979, 0.9814, 0.8029], ["O", 0.6972, 0.283, 0.537], ["O", 0.6324, 0.5736, 0.4906], ["O", 0.2817, 0.1166, 0.6367], ["Hf", 0.3355, 0.7156, 0.6764], ["Hf", 0.4374, 0.4253, 0.7126], ["O", 0.5109, 0.7002, 0.8154], ["O", 0.5112, 0.4048, 0.5201], ["Hf", 0.6669, 0.2324, 0.5973], ["O", 0.6194, 0.1924, 0.9658], ["Hf", 0.6349, 0.643, 0.9179], ["O", 0.7719, 0.132, 0.8037], ["Hf", 0.2672, 0.4508, 0.6299], ["Ti", 0.3951, 0.4516, 0.9167], ["Ti", 0.1831, 0.4811, 0.7429], ["O", 0.895, 0.5, 0.6229], ["Hf", 0.9745, 0.7739, 0.8378], ["O", 0.0466, 0.151, 0.6], ["Hf", 0.2262, 0.9237, 0.8159], ["O", 0.4013, 0.8484, 0.9913], ["O", 0.0038, 0.2528, 0.8504], ["O", 0.8552, 0.4137, 0.786], ["Hf", 0.945, 0.5515, 0.9176], ["O", 0.4277, 0.3515, 0.9596], ["O", 0.1535, 0.074, 0.841], ["O", 0.8246, 0.4231, 0.4944], ["O", 0.305, 0.2154, 0.7917]]}, "definitions": "The barrier for holes is the channel's valence edge less the insulator's, and that for electrons is the insulator's conduction edge less the channel's. By our own rule, the glass's valence edge passes over one filled level for every 20 anions, which in oxides usually puts it 0.2 to 0.7 eV under the highest, and with nitrogen can put it further. Its conduction edge passes over up to as many empty levels that are spread over fewer than ten atoms.", "run_times": ["r²SCAN and HSE06 on the channel's crystal in our DFT code (8 atoms): 322 s on 16 vCPUs (Intel Xeon).", "melt, quench and vibrations of the glass with PET-MAD, 6 runs (102 atoms): 2,140 to 2,190 s each on 4 vCPUs (AMD EPYC).", "r²SCAN relaxation of the glass in our DFT code, 6 runs (102 atoms): 198 to 529 s each on 16 vCPUs (AMD EPYC, Intel Xeon).", "levels of the glass in our DFT code, once with HSE06 and twice with dielectric-dependent PBE0, 6 runs (102 atoms): 435 to 1,007 s each on 16 vCPUs (AMD EPYC, Intel Xeon).", "melt and quench of the insulator on the channel with PET-MAD, 10 runs (238 atoms): 1,167 to 1,710 s each on 16 vCPUs (AMD EPYC).", "r²SCAN relaxation of the stack in our DFT code, 10 runs (238 atoms): 309 to 554 s each on 16 vCPUs (AMD EPYC, Intel Xeon)."]}